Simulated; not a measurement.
{"formula": "TiCrPd6", "space_group": "P4/mmm", "property": "Bader charges", "method": {"name": "r²SCAN, with Bader's analysis of the density", "program": "our DFT code", "known_error": "In our tests on over 100 crystals, our DFT code's and VASP's mean charges of an element differed by 0.01 e in the median, and by about 0.3 e at most, in perchlorates, where our DFT code's match a calculation with all the electrons."}, "notes": ["Sites are numbered by element in the order of the structure's list, and are given only where an element's atoms differ by 0.05 e or more.", "A Bader charge is not an oxidation state: in a salt it's usually smaller, and in an alloy it also counts how the atoms share the space.", "Our own script averages the atoms' charges, and gives any maximum of the density on a bond between two like atoms of a non-metal or metalloid to those atoms.", "Electrons between the atoms, as in an electride, count as an atom's unless the density has a maximum there.", "The remaining notes are on the crystal's structure and ground state.", "r²SCAN puts the magnetic metals Cr, Fe and Co too low in energy beside many of their compounds, so one that has been made can seem unstable, most of all where that element is among its competing phases.", "r²SCAN can give a metal moments that are too large, or that the real one lacks, and can choose the wrong order."], "structure": {"cell": {"a": 3.894, "c": 7.817}, "sites": [["Ti", "1a", 0, 0, 0], ["Cr", "1b", 0, 0, 0.5], ["Pd", "1c", 0.5, 0.5, 0], ["Pd", "1d", 0.5, 0.5, 0.5], ["Pd", "4i", 0, 0.5, 0.2447]], "relaxed_in": "r²SCAN", "starting_structure": "a calculated one from the Alexandria database"}, "values": {"mean_charges_e": {"Ti": 1.6, "Cr": 0.98, "Pd": -0.43}, "charges_of_unlike_sites_e": {"Pd1": -0.46, "Pd2": -0.4, "Pd3": -0.43}, "mean_basin_volumes_Å3": {"Ti": 9.4, "Cr": 11.1, "Pd": 16.3}}, "ground_state": {"method": "r²SCAN", "program": "our DFT code", "energy_above_hull_meV_per_atom": 2, "magnetic_order": "antiferromagnetic"}, "run_times": {"this_property": ["Our DFT code, r²SCAN single point with Bader charges (16 atoms, 392 k-points, spin-polarised): 48 s on 16 vCPUs (AMD EPYC)."]}}